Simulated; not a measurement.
{"material": "Ge/In₀.₀₆₂₅Al₀.₉₃₇₅As₀.₆₈₇₅P₀.₃₁₂₅ on GaAs(110)", "family": "junctions between semiconductors of different families", "design": {"substrate": "GaAs", "face": "110", "first": "Ge", "second": "In0.0625Al0.9375As0.6875P0.3125"}, "junction": "Ge/In₀.₀₆₂₅Al₀.₉₃₇₅As₀.₆₈₇₅P₀.₃₁₂₅ on GaAs(110)", "substrate": "GaAs", "face": "110", "method": "VASP. Each layer is strained to the substrate's lattice and relaxed in r²SCAN+rVV10. Its band edges are HSE06's, plus the shift that spin–orbit coupling gives the valence edge in r²SCAN. A superlattice of the two, relaxed in r²SCAN, lines them up. An alloy's conduction edge is the centre of its lowest unfolded valley. Its valence edge comes from the centre of its cell's three top levels, split again by the standard three-band formula, with its parents' calculated splitting under this strain and the cell's own strength of spin–orbit coupling.", "check_against_measurements": {"summary": "Against 14 measured junctions between families, the barrier for holes missed by 0.38 eV on average and by up to 0.75. Ten have germanium or its tin alloy as one side, six of them from one laboratory, and all ten steps came out too large in size. Only two join a III–V to a II–VI, and both came out about 0.2 eV too small. The other two, with silicon and copper chloride, came out 0.6 eV too small, and silicon-rich layers were left out of these rules after that was seen. Ten were measured on (001), where the offset depends on the interface's make-up, and all were calculated on (110). Barriers for electrons missed by 0.34 on average, their changes were no better than predicting none, and the gaps weren't scored.", "properties": {"barrier for holes": {"bar": "missed, with values 0.38 eV off on average against a bar of 0.34, though its error in a change is 0.17 where predicting no change has 0.49", "least_change_taken_as_resolved": "0.65 eV"}}, "failed": {"barrier for electrons": "an error in a change of 0.34 eV, against a bar of 0.17 and 0.33 for predicting no change"}}, "limits": "The atoms are at rest and the interfaces abrupt. Each layer is taken as coherent and uniform, whether or not it could be grown so. This method's gaps are mostly too small, by up to about 0.3 eV in cubic III–V compounds, 0.5 in cubic II–VI ones and 0.9 in ZnO, so it can close a narrow gap that is really open. Real interfaces between families mix and dope each other, which is left out. Against the centre of the top levels in cells of 256 atoms, in r²SCAN without spin–orbit coupling, an alloy's valence edge was mostly within 0.04 eV, but up to 0.12 too low in alloys of very unlike anions, whose highest, partly localised level lay up to 0.18 above it. The small cell also mixes the valleys, so the conduction edge can lie 0.3 eV above the cell's lowest level, and is then uncertain by about 0.1.", "definition": "A barrier is the step in energy that a carrier meets in passing from the first layer into the second, as the mean of the superlattice's two interfaces. For electrons it is the second layer's conduction edge less the first's, and for holes the first layer's valence edge less the second's.", "barriers_eV": {"HSE06": {"electrons": -0.014, "holes": 1.275}, "HSE06 with spin–orbit coupling": {"electrons": -0.014, "holes": 1.303}}, "alignment_as_calculated": "of type II, with electrons in the second layer and holes in the first, whose edges lie 0.70 eV apart, though its smaller barrier is near enough to zero for the method's error to change the type", "first_layer": {"material": "Ge", "cell": "four atoms", "unstrained_a_by_Vegards_law_A": 5.65, "mean_strain_in_plane_percent": 0.02, "strain_along_growth_axis_percent": 0.04, "mean_tensile_stress_in_plane_GPa": -0.0, "mean_bond_lengths_A": {"Ge–Ge": 2.447}, "band_gap_eV": {"HSE06": 0.806, "HSE06 with spin–orbit coupling": 0.711}, "HSE06_valleys_above_conduction_edge_eV": {"L": [0.0, 0.0, -0.0, -0.0], "Γ": [0.08], "Δ": [0.24, 0.24, 0.24], "X": [0.44, 0.44, 0.44]}, "r2SCAN_splitting_of_top_two_valence_bands_eV": 0.002, "structure_before_relaxing": {"cell_A": [[3.996, 0.0, 0.0], [0.0, 5.651, 0.0], [0.0, 0.0, 3.995]], "symbols": ["Ge", "Ge", "Ge", "Ge"], "positions_A": [[0.0, 0.0, 0.999], [0.0, 1.413, 2.996], [1.998, 2.826, 2.996], [1.998, 4.238, 0.999]]}, "structure_after_relaxing": {"cell_A": [[3.996, 0.0, 0.0], [0.0, 5.651, 0.0], [0.0, 0.0, 3.997]], "symbols": ["Ge", "Ge", "Ge", "Ge"], "positions_A": [[0.0, 0.0, 0.999], [-0.0, 1.413, 2.998], [1.998, 2.826, 2.998], [1.998, 4.238, 0.999]]}}, "second_layer": {"material": "In0.0625Al0.9375As0.6875P0.3125", "cell": "one special quasirandom structure of 32 atoms", "unstrained_a_by_Vegards_law_A": 5.629, "mean_strain_in_plane_percent": 0.39, "strain_along_growth_axis_percent": -0.28, "mean_tensile_stress_in_plane_GPa": 0.8, "mean_bond_lengths_A": {"Al–As": 2.452, "Al–P": 2.394, "In–As": 2.588, "In–P": 2.526}, "band_gap_eV": {"HSE06": 2.068, "HSE06 with spin–orbit coupling": 2.0}, "HSE06_valleys_above_conduction_edge_eV": {"X": [0.0, 0.0, 0.0], "Δ": [0.14, 0.14, 0.13], "L": [0.8, 0.8, 0.86, 0.86], "Γ": [0.86]}, "splitting_of_top_two_valence_bands_from_its_parents_under_this_strain_eV": 0.032, "small_cells_own_highest_level_above_the_valence_edge_eV": 0.003, "structure_before_relaxing": {"cell_A": [[7.992, 0.0, 0.0], [0.0, 11.302, 0.0], [0.0, 0.0, 7.942]], "symbols": ["In", "P", "Al", "P", "Al", "As", "Al", "As", "Al", "As", "Al", "As", "Al", "P", "Al", "As", "Al", "As", "Al", "P", "Al", "As", "Al", "P", "Al", "As", "Al", "As", "Al", "As", "Al", "As"], "positions_A": [[0.0, 0.0, 0.993], [0.0, 1.413, 2.978], [1.998, 2.826, 2.978], [1.998, 4.238, 0.993], [0.0, 0.0, 4.964], [0.0, 1.413, 6.949], [1.998, 2.826, 6.949], [1.998, 4.238, 4.964], [0.0, 5.651, 0.993], [0.0, 7.064, 2.978], [1.998, 8.476, 2.978], [1.998, 9.889, 0.993], [0.0, 5.651, 4.964], [0.0, 7.064, 6.949], [1.998, 8.476, 6.949], [1.998, 9.889, 4.964], [3.996, 0.0, 0.993], [3.996, 1.413, 2.978], [5.994, 2.826, 2.978], [5.994, 4.238, 0.993], [3.996, 0.0, 4.964], [3.996, 1.413, 6.949], [5.994, 2.826, 6.949], [5.994, 4.238, 4.964], [3.996, 5.651, 0.993], [3.996, 7.064, 2.978], [5.994, 8.476, 2.978], [5.994, 9.889, 0.993], [3.996, 5.651, 4.964], [3.996, 7.064, 6.949], [5.994, 8.476, 6.949], [5.994, 9.889, 4.964]]}, "structure_after_relaxing": {"cell_A": [[7.992, 0.0, 0.0], [0.0, 11.302, 0.0], [0.0, 0.0, 7.938]], "symbols": ["In", "P", "Al", "P", "Al", "As", "Al", "As", "Al", "As", "Al", "As", "Al", "P", "Al", "As", "Al", "As", "Al", "P", "Al", "As", "Al", "P", "Al", "As", "Al", "As", "Al", "As", "Al", "As"], "positions_A": [[-0.006, 0.041, 1.031], [-0.008, 1.54, 3.064], [1.965, 2.859, 2.952], [1.984, 4.245, 0.996], [-0.0, 0.062, 4.918], [-0.007, 1.536, 6.857], [2.013, 2.885, 6.978], [1.996, 4.265, 4.962], [-0.003, 5.61, 0.953], [-0.006, 7.026, 2.97], [2.008, 8.429, 2.994], [2.079, 9.802, 0.985], [-0.041, 5.646, 5.002], [-0.007, 7.025, 6.952], [1.96, 8.399, 6.925], [1.98, 9.894, 4.962], [4.001, 0.001, 0.988], [4.003, 1.454, 2.97], [6.026, 2.893, 2.99], [6.007, 4.243, 0.996], [3.995, 0.01, 4.965], [4.004, 1.452, 6.953], [5.98, 2.92, 6.939], [5.999, 4.26, 4.962], [3.998, 5.565, 0.997], [4.003, 7.008, 2.98], [5.984, 8.439, 2.988], [5.911, 9.804, 0.985], [4.04, 5.601, 4.958], [4.002, 7.01, 6.943], [6.031, 8.409, 6.932], [6.011, 9.895, 4.963]]}}, "superlattice_before_relaxing": {"cell_A": [[7.992, 0.0, 0.0], [0.0, 11.302, 0.0], [0.0, 0.0, 31.864]], "symbols": ["Ge", "Ge", "Ge", "Ge", "Ge", "Ge", "Ge", "Ge", "Ge", "Ge", "Ge", "Ge", "Ge", "Ge", "Ge", "Ge", "Ge", "Ge", "Ge", "Ge", "Ge", "Ge", "Ge", "Ge", "Ge", "Ge", "Ge", "Ge", "Ge", "Ge", "Ge", "Ge", "Ge", "Ge", "Ge", "Ge", "Ge", "Ge", "Ge", "Ge", "Ge", "Ge", "Ge", "Ge", "Ge", "Ge", "Ge", "Ge", "Ge", "Ge", "Ge", "Ge", "Ge", "Ge", "Ge", "Ge", "Ge", "Ge", "Ge", "Ge", "Ge", "Ge", "Ge", "Ge", "In", "P", "Al", "P", "Al", "As", "Al", "As", "Al", "As", "Al", "As", "Al", "P", "Al", "As", "Al", "As", "Al", "P", "Al", "As", "Al", "P", "Al", "As", "Al", "As", "Al", "As", "Al", "As", "In", "P", "Al", "P", "Al", "As", "Al", "As", "Al", "As", "Al", "As", "Al", "P", "Al", "As", "Al", "As", "Al", "P", "Al", "As", "Al", "P", "Al", "As", "Al", "As", "Al", "As", "Al", "As"], "positions_A": [[0.0, 0.0, 0.999], [0.0, 1.413, 2.998], [1.998, 2.826, 2.998], [1.998, 4.238, 0.999], [0.0, 0.0, 4.996], [0.0, 1.413, 6.994], [1.998, 2.826, 6.994], [1.998, 4.238, 4.996], [0.0, 0.0, 8.993], [0.0, 1.413, 10.991], [1.998, 2.826, 10.991], [1.998, 4.238, 8.993], [0.0, 0.0, 12.99], [0.0, 1.413, 14.988], [1.998, 2.826, 14.988], [1.998, 4.238, 12.99], [0.0, 5.651, 0.999], [0.0, 7.064, 2.998], [1.998, 8.477, 2.998], [1.998, 9.889, 0.999], [0.0, 5.651, 4.996], [0.0, 7.064, 6.994], [1.998, 8.477, 6.994], [1.998, 9.889, 4.996], [0.0, 5.651, 8.993], [0.0, 7.064, 10.991], [1.998, 8.477, 10.991], [1.998, 9.889, 8.993], [0.0, 5.651, 12.99], [0.0, 7.064, 14.988], [1.998, 8.477, 14.988], [1.998, 9.889, 12.99], [3.996, 0.0, 0.999], [3.996, 1.413, 2.998], [5.994, 2.826, 2.998], [5.994, 4.238, 0.999], [3.996, 0.0, 4.996], [3.996, 1.413, 6.994], [5.994, 2.826, 6.994], [5.994, 4.238, 4.996], [3.996, 0.0, 8.993], [3.996, 1.413, 10.991], [5.994, 2.826, 10.991], [5.994, 4.238, 8.993], [3.996, 0.0, 12.99], [3.996, 1.413, 14.988], [5.994, 2.826, 14.988], [5.994, 4.238, 12.99], [3.996, 5.651, 0.999], [3.996, 7.064, 2.998], [5.994, 8.477, 2.998], [5.994, 9.889, 0.999], [3.996, 5.651, 4.996], [3.996, 7.064, 6.994], [5.994, 8.477, 6.994], [5.994, 9.889, 4.996], [3.996, 5.651, 8.993], [3.996, 7.064, 10.991], [5.994, 8.477, 10.991], [5.994, 9.889, 8.993], [3.996, 5.651, 12.99], [3.996, 7.064, 14.988], [5.994, 8.477, 14.988], [5.994, 9.889, 12.99], [7.985, 0.041, 17.018], [7.984, 1.54, 19.052], [1.965, 2.859, 18.939], [1.984, 4.245, 16.984], [7.991, 0.062, 20.905], [7.984, 1.536, 22.845], [2.013, 2.885, 22.966], [1.996, 4.265, 20.949], [7.988, 5.61, 16.94], [7.985, 7.026, 18.958], [2.008, 8.429, 18.981], [2.079, 9.802, 16.973], [7.95, 5.646, 20.99], [7.984, 7.025, 22.94], [1.96, 8.399, 22.912], [1.98, 9.894, 20.95], [4.001, 0.001, 16.975], [4.003, 1.454, 18.958], [6.026, 2.893, 18.977], [6.007, 4.243, 16.983], [3.995, 0.01, 20.953], [4.004, 1.452, 22.94], [5.98, 2.92, 22.926], [5.999, 4.26, 20.95], [3.998, 5.565, 16.984], [4.003, 7.008, 18.967], [5.984, 8.439, 18.975], [5.911, 9.804, 16.973], [4.04, 5.601, 20.945], [4.002, 7.01, 22.93], [6.031, 8.409, 22.919], [6.011, 9.895, 20.95], [7.985, 0.041, 24.956], [7.984, 1.54, 26.99], [1.965, 2.859, 26.877], [1.984, 4.245, 24.922], [7.991, 0.062, 28.844], [7.984, 1.536, 30.783], [2.013, 2.885, 30.904], [1.996, 4.265, 28.887], [7.988, 5.61, 24.878], [7.985, 7.026, 26.896], [2.008, 8.429, 26.919], [2.079, 9.802, 24.911], [7.95, 5.646, 28.928], [7.984, 7.025, 30.878], [1.96, 8.399, 30.851], [1.98, 9.894, 28.888], [4.001, 0.001, 24.913], [4.003, 1.454, 26.896], [6.026, 2.893, 26.915], [6.007, 4.243, 24.921], [3.995, 0.01, 28.891], [4.004, 1.452, 30.879], [5.98, 2.92, 30.865], [5.999, 4.26, 28.888], [3.998, 5.565, 24.922], [4.003, 7.008, 26.905], [5.984, 8.439, 26.913], [5.911, 9.804, 24.911], [4.04, 5.601, 28.883], [4.002, 7.01, 30.869], [6.031, 8.409, 30.857], [6.011, 9.895, 28.888]]}, "superlattice_after_relaxing": {"cell_A": [[7.992, 0.0, 0.0], [0.0, 11.302, 0.0], [0.0, 0.0, 31.864]], "symbols": ["Ge", "Ge", "Ge", "Ge", "Ge", "Ge", "Ge", "Ge", "Ge", "Ge", "Ge", "Ge", "Ge", "Ge", "Ge", "Ge", "Ge", "Ge", "Ge", "Ge", "Ge", "Ge", "Ge", "Ge", "Ge", "Ge", "Ge", "Ge", "Ge", "Ge", "Ge", "Ge", "Ge", "Ge", "Ge", "Ge", "Ge", "Ge", "Ge", "Ge", "Ge", "Ge", "Ge", "Ge", "Ge", "Ge", "Ge", "Ge", "Ge", "Ge", "Ge", "Ge", "Ge", "Ge", "Ge", "Ge", "Ge", "Ge", "Ge", "Ge", "Ge", "Ge", "Ge", "Ge", "In", "P", "Al", "P", "Al", "As", "Al", "As", "Al", "As", "Al", "As", "Al", "P", "Al", "As", "Al", "As", "Al", "P", "Al", "As", "Al", "P", "Al", "As", "Al", "As", "Al", "As", "Al", "As", "In", "P", "Al", "P", "Al", "As", "Al", "As", "Al", "As", "Al", "As", "Al", "P", "Al", "As", "Al", "As", "Al", "P", "Al", "As", "Al", "P", "Al", "As", "Al", "As", "Al", "As", "Al", "As"], "positions_A": [[-0.003, 0.027, 1.052], [0.001, 1.521, 2.989], [1.996, 2.939, 2.992], [1.995, 4.286, 0.952], [-0.0, 0.099, 4.982], [-0.0, 1.513, 6.977], [1.998, 2.924, 7.003], [2.0, 4.329, 5.001], [-0.0, 0.095, 8.965], [-0.0, 1.492, 10.966], [1.996, 2.908, 11.009], [1.998, 4.331, 9.009], [-0.001, 0.1, 12.973], [0.002, 1.548, 14.932], [2.021, 2.913, 14.971], [2.007, 4.357, 12.989], [-0.001, 5.715, 0.996], [0.001, 7.175, 2.975], [1.998, 8.589, 2.999], [1.988, 9.907, 0.945], [0.0, 5.741, 4.967], [-0.0, 7.153, 6.973], [1.998, 8.569, 6.996], [1.998, 9.987, 5.002], [0.0, 5.747, 8.981], [-0.0, 7.163, 10.978], [1.994, 8.584, 11.001], [1.996, 9.985, 8.993], [-0.0, 5.757, 12.977], [0.001, 7.053, 15.043], [2.01, 8.456, 14.948], [2.002, 9.984, 13.019], [3.999, 0.011, 1.029], [3.995, 1.516, 2.971], [5.996, 2.935, 2.979], [5.996, 4.286, 0.936], [3.996, 0.102, 4.979], [3.996, 1.511, 6.982], [5.993, 2.926, 6.998], [5.992, 4.329, 4.991], [3.996, 0.094, 8.979], [3.996, 1.496, 10.984], [5.995, 2.909, 11.012], [5.994, 4.331, 9.008], [3.996, 0.11, 13.0], [3.993, 1.455, 15.044], [5.97, 2.909, 14.986], [5.984, 4.356, 12.998], [3.996, 5.689, 1.048], [3.994, 7.174, 2.993], [5.994, 8.584, 3.006], [6.004, 9.908, 0.96], [3.995, 5.744, 4.98], [3.996, 7.154, 6.979], [5.993, 8.569, 6.998], [5.993, 9.987, 5.004], [3.996, 5.747, 8.981], [3.996, 7.178, 10.963], [5.997, 8.584, 10.999], [5.996, 9.985, 8.993], [3.996, 5.766, 12.944], [3.995, 7.024, 15.021], [5.982, 8.451, 14.941], [5.989, 9.982, 13.016], [7.989, 0.02, 16.993], [7.983, 1.449, 19.086], [1.964, 2.754, 18.953], [1.991, 4.16, 17.005], [7.991, -0.032, 20.925], [7.985, 1.44, 22.867], [2.012, 2.793, 22.961], [1.995, 4.179, 20.951], [7.991, 5.517, 16.988], [7.984, 6.93, 19.001], [2.008, 8.322, 18.992], [2.076, 9.759, 17.023], [7.95, 5.556, 21.023], [7.985, 6.942, 22.96], [1.96, 8.312, 22.913], [1.98, 9.803, 20.95], [3.997, -0.044, 16.998], [4.004, 1.367, 19.003], [6.027, 2.792, 19.005], [6.001, 4.163, 17.022], [3.996, -0.087, 20.976], [4.004, 1.362, 22.954], [5.981, 2.826, 22.928], [5.999, 4.175, 20.963], [3.997, 5.503, 16.982], [4.005, 6.912, 18.989], [5.985, 8.337, 18.977], [5.915, 9.762, 17.006], [4.041, 5.51, 20.968], [4.002, 6.926, 22.946], [6.031, 8.321, 22.917], [6.011, 9.804, 20.947], [7.986, -0.048, 24.985], [7.985, 1.467, 27.016], [1.965, 2.78, 26.859], [1.984, 4.158, 24.908], [7.991, -0.037, 28.851], [7.983, 1.372, 30.858], [1.998, 2.778, 30.87], [1.989, 4.172, 28.869], [7.989, 5.52, 24.885], [7.986, 6.935, 26.9], [2.01, 8.33, 26.901], [2.081, 9.715, 24.907], [7.95, 5.557, 28.933], [7.983, 7.001, 30.845], [1.942, 8.398, 30.852], [1.979, 9.812, 28.841], [4.001, -0.086, 24.922], [4.003, 1.378, 26.895], [6.026, 2.813, 26.893], [6.007, 4.158, 24.908], [3.996, -0.094, 28.866], [4.005, 1.368, 30.837], [5.995, 2.819, 30.816], [6.005, 4.169, 28.857], [3.998, 5.475, 24.93], [4.002, 6.906, 26.923], [5.982, 8.338, 26.896], [5.909, 9.716, 24.906], [4.041, 5.507, 28.914], [4.003, 7.026, 30.845], [6.049, 8.412, 30.865], [6.012, 9.813, 28.843]]}, "run_times": ["r²SCAN+rVV10 relaxation of a strained layer in VASP, 2 runs (4 to 32 atoms): 121 to 1,544 s each on 16 vCPUs (AMD EPYC).", "r²SCAN and HSE06 levels of a strained layer in VASP, 2 runs (4 to 32 atoms): 413 to 427 s each on 16 vCPUs (AMD EPYC, Intel Xeon).", "r²SCAN levels of a strained layer, without and with spin–orbit coupling, in VASP, 2 runs (4 to 32 atoms): 45 to 567 s each on 16 vCPUs (AMD EPYC).", "r²SCAN relaxation of the superlattice in VASP (128 atoms): 1,626 s on 60 vCPUs (AMD EPYC)."]}